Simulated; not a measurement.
{"material": "amorphous B₃₈Si₃₇Al₂₅ oxynitride with 36% N", "family": "silicate glasses and oxynitrides", "design": {"base": "Al", "second": "Si", "second_percent": 37, "third": "B", "third_percent": 38, "fourth": null, "fourth_percent": 0, "nitrogen": 36}, "nominal_atomic_percent": {"Al": 10.3, "B": 15.65, "N": 21.17, "O": 37.64, "Si": 15.24}, "method": "One cell of this glass, which learned potentials quenched from the melt and DFT then relaxed. One cell's values scatter about the glass's. Springs kept the hot anions from pairing. So fast a quench leaves more disorder than a real glass has, and the composition may really crystallise or unmix. VASP then calculated the cells in r²SCAN+rVV10 at one k-point, without spin. A cell counts as relaxed if no force is over 0.15 eV/Å. A learned potential proposes how the ions follow a strain or a field, and directions in which it slides are pinned. That can leave one cell's modulus a fifth too high. The moduli are Voigt's averages, an upper bound. Neighbours are counted within 1.32 times the cation's usual distance to its three nearest anions, and their means are over the cations. The mean bond length averages each kind of bond's median. The formation energy is from the elements' crystals and molecules, whose runs had their own cutoff and k-meshes, with no correction. The electrons' responses are plain r²SCAN's. The spectrum is of independent electrons on a finer mesh, with the empty bands raised by HSE06's shift. Tauc's line is fitted where α is 30,000 to 200,000 per cm, and no gap is given where it ends well below the cells' lowest transitions. The index is at 633 nm, from ε∞ in a finite field, with that spectrum's dispersion.", "check_against_measurements": {"summary": "Against measurements on dense films and bulk glasses of oxides and oxynitrides, this method's mean error, and its root-mean-square error in a change, were: density 1% low and 5% (45 cases); Young's modulus 18% low and 21% (29 cases); index 1% high and 3% (34 cases); dielectric constant κ 3% low and 37% (76 cases); Tauc gap 13% low and 23% (31 cases, and 1 with no value). Over amorphous materials of all sorts, they were 1% high and 2% for 50 bond lengths, and 1% high and 13% for 53 coordination numbers. No formation energy or thermal conductivity was compared.", "properties": {"density": {"bar": "met", "least_change_taken_as_resolved": "12%"}, "Young's modulus": {"bar": "missed, with an error in a change of 21% (23% among films), against a bar of 11% and 64% for predicting no change", "least_change_taken_as_resolved": "26%"}, "refractive index": {"bar": "missed, with an error in a change of 4.1% among films, against a bar of 3.5% and 19% for predicting no change", "least_change_taken_as_resolved": "7%"}, "dielectric constant κ": {"bar": "missed, with an error in a change of 37% (45% among films), against a bar of 15% and 90% for predicting no change", "least_change_taken_as_resolved": "45%"}, "Tauc gap": {"bar": "missed, with an error in a change of 23%, against a bar of 9% and 39% for predicting no change", "least_change_taken_as_resolved": "26%"}, "mean bond length": {"bar": "missed, with an error in a change of 2.7% among films, against a bar of 2% and 22% for predicting no change", "least_change_taken_as_resolved": "4%"}, "mean coordination number": {"bar": "missed, with an error in a change of 13% (15% among films), against a bar of 10% and 69% for predicting no change", "least_change_taken_as_resolved": "17%"}}}, "caution": "Some of these results are doubtful; see the notes after them.", "atoms_in_the_cell": {"Al": 11, "B": 16, "N": 21, "O": 39, "Si": 15}, "density_g_per_cm3": 2.566, "youngs_modulus_gpa": 105.844, "mean_coordination": 3.69, "mean_bond_length_angstrom": 1.639, "formation_energy_ev_per_atom": -2.163, "static_dielectric_constant": 6.68, "refractive_index": 1.701, "tauc_gap_ev": 5.564, "bulk_modulus_gpa": 62.315, "shear_modulus_gpa": 43.489, "electronic_dielectric_constant": 2.841, "hse06_gap_between_levels_at_gamma_ev": 5.054, "failures": [], "structure_from_the_learned_potential": {"cubic_cell_side_angstrom": 10.576, "positions_angstrom": {"Al": [[8.843, 10.316, 0.216], [5.408, 6.841, 4.969], [6.321, 10.501, 8.831], [4.54, 1.1, 2.729], [7.369, 5.845, 3.577], [8.127, 1.004, 2.995], [8.082, 7.67, 9.03], [2.789, 7.494, 5.459], [7.702, 5.667, 0.648], [3.913, 4.484, 4.135], [3.478, 0.03, 9.509]], "B": [[6.254, 4.426, 5.804], [1.45, 7.285, 9.647], [10.407, 8.305, 9.546], [10.568, 4.036, 6.337], [7.996, 3.006, 1.781], [4.146, 3.586, 1.394], [2.203, 2.548, 10.269], [3.983, 4.166, 9.643], [1.493, 7.985, 3.075], [10.063, 1.991, 6.883], [4.023, 0.401, 6.73], [3.728, 7.162, 3.186], [5.67, 7.218, 1.841], [4.435, 8.555, 7.432], [0.208, 8.529, 4.927], [1.82, 0.669, 3.388]], "N": [[1.59, 8.4, 4.46], [7.219, 0.87, 7.536], [4.896, 7.545, 0.649], [6.569, 3.047, 6.126], [10.145, 7.607, 5.838], [8.737, 10.138, 2.074], [0.762, 8.055, 0.09], [3.28, 4.106, 2.413], [0.469, 7.384, 8.588], [0.859, 0.273, 2.318], [2.709, 7.627, 2.296], [9.191, 8.989, 9.554], [0.126, 7.95, 2.541], [3.604, 6.335, 4.357], [6.77, 6.213, 9.564], [6.794, 6.447, 1.978], [0.685, 2.741, 6.602], [8.821, 2.722, 2.935], [5.856, 4.986, 4.527], [4.212, 9.959, 7.806], [1.419, 2.835, 0.854]], "O": [[5.046, 0.622, 5.859], [4.505, 4.358, 0.308], [2.692, 6.845, 9.993], [9.735, 0.721, 6.449], [1.395, 1.363, 4.482], [9.68, 4.048, 5.286], [4.478, 8.106, 6.078], [0.955, 5.562, 1.331], [5.523, 0.004, 1.794], [7.118, 1.886, 1.659], [2.078, 6.762, 6.777], [6.56, 8.746, 9.238], [9.205, 6.515, 0.434], [10.105, 0.936, 0.012], [7.504, 0.815, 4.824], [4.6, 7.573, 8.37], [4.604, 2.272, 1.342], [4.601, 4.732, 8.59], [2.926, 3.317, 9.427], [7.318, 7.135, 4.926], [5.439, 2.118, 3.815], [5.073, 7.621, 3.11], [0.711, 3.925, 3.283], [8.981, 5.357, 3.255], [7.933, 9.22, 6.259], [5.054, 0.853, 9.82], [8.256, 6.971, 7.468], [7.902, 3.985, 0.904], [7.276, 0.444, 10.296], [3.131, 9.387, 0.04], [6.29, 5.355, 6.855], [10.02, 9.564, 4.387], [2.87, 1.118, 6.705], [6.96, 3.566, 8.73], [2.131, 1.142, 10.071], [9.074, 2.754, 7.497], [3.1, 3.378, 5.259], [3.117, 0.386, 3.234], [0.141, 5.128, 7.105]], "Si": [[0.028, 6.928, 1.16], [9.704, 3.979, 3.665], [6.063, 1.704, 5.204], [3.193, 7.91, 0.642], [7.459, 2.567, 7.551], [8.44, 7.688, 6.059], [1.599, 4.19, 1.956], [10.178, 9.612, 2.735], [6.017, 1.042, 0.668], [8.199, 0.2, 6.306], [2.074, 2.214, 5.714], [0.825, 1.184, 0.872], [6.202, 4.989, 8.459], [5.564, 7.484, 9.685], [0.502, 6.708, 7.035]]}}, "structure_relaxed_by_dft": {"cubic_cell_side_angstrom": 10.54, "positions_angstrom": {"Al": [[8.821, 10.334, 0.197], [5.374, 6.812, 4.946], [6.304, 10.442, 8.805], [4.537, 1.088, 2.711], [7.349, 5.83, 3.577], [8.071, 1.012, 2.979], [8.145, 7.618, 9.125], [2.772, 7.478, 5.435], [7.674, 5.638, 0.632], [3.895, 4.452, 4.129], [3.463, 0.047, 9.461]], "B": [[6.241, 4.404, 5.776], [1.463, 7.223, 9.583], [10.428, 8.343, 9.496], [10.52, 4.009, 6.356], [8.031, 3.008, 1.751], [4.13, 3.589, 1.368], [2.17, 2.557, 10.214], [3.935, 4.159, 9.556], [1.467, 7.961, 3.055], [10.031, 1.963, 6.89], [4.019, 0.384, 6.712], [3.699, 7.119, 3.17], [5.647, 7.184, 1.842], [4.447, 8.515, 7.406], [0.182, 8.505, 4.914], [1.805, 0.655, 3.392]], "N": [[1.558, 8.38, 4.433], [7.164, 0.852, 7.491], [4.854, 7.475, 0.661], [6.553, 3.026, 6.105], [10.095, 7.573, 5.818], [8.676, 10.112, 2.047], [0.832, 8.023, 0.086], [3.276, 4.121, 2.39], [0.474, 7.386, 8.543], [0.834, 0.288, 2.325], [2.68, 7.591, 2.284], [9.225, 9.038, 9.501], [0.097, 7.947, 2.507], [3.565, 6.298, 4.338], [6.735, 6.159, 9.548], [6.787, 6.427, 1.97], [0.681, 2.719, 6.616], [8.821, 2.706, 2.922], [5.832, 4.957, 4.502], [4.229, 9.912, 7.78], [1.422, 2.849, 0.856]], "O": [[5.004, 0.6, 5.797], [4.466, 4.336, 0.258], [2.69, 6.745, 9.933], [9.702, 0.69, 6.463], [1.396, 1.319, 4.514], [9.641, 4.014, 5.291], [4.465, 8.074, 6.047], [0.876, 5.539, 1.305], [5.529, 0.012, 1.77], [7.103, 1.925, 1.631], [2.063, 6.726, 6.74], [6.58, 8.706, 9.29], [9.13, 6.586, 0.331], [10.052, 1.02, 0.022], [7.492, 0.797, 4.8], [4.627, 7.532, 8.333], [4.596, 2.273, 1.329], [4.562, 4.718, 8.501], [2.868, 3.32, 9.347], [7.293, 7.08, 4.953], [5.446, 2.103, 3.789], [5.052, 7.579, 3.119], [0.734, 3.938, 3.3], [8.96, 5.341, 3.248], [7.864, 9.165, 6.256], [5.03, 0.875, 9.767], [8.266, 6.955, 7.528], [7.997, 3.98, 0.856], [7.258, 0.49, 10.232], [3.163, 9.324, 10.519], [6.305, 5.332, 6.827], [9.952, 9.542, 4.379], [2.868, 1.114, 6.74], [6.891, 3.523, 8.719], [2.117, 1.137, 10.048], [9.038, 2.732, 7.506], [3.092, 3.352, 5.257], [3.105, 0.4, 3.205], [0.108, 5.108, 7.121]], "Si": [[0.008, 6.934, 1.128], [9.685, 3.964, 3.672], [6.048, 1.681, 5.191], [3.142, 7.856, 0.619], [7.422, 2.542, 7.541], [8.397, 7.64, 6.094], [1.593, 4.203, 1.953], [10.107, 9.598, 2.726], [5.999, 1.075, 0.646], [8.168, 0.173, 6.288], [2.066, 2.194, 5.733], [0.817, 1.209, 0.886], [6.173, 4.967, 8.426], [5.558, 7.444, 9.672], [0.487, 6.68, 7.013]]}}, "notes_on_the_results": {"known_limit": "Over the 6 cells of amorphous B₃₈Si₃₇Al₂₅ oxynitride with 36% N, 6 of the 94 B atoms have only two neighbours. The learned potential's fast quench often leaves such atoms, so boron's coordination here, and the properties that depend on it, needn't be a real glass's."}, "run_times": ["melt and quench on the learned potential PET-MAD-S 1.6 (with VASP's single points, to correct its pressure), 6 runs (97 to 102 atoms): 5,104 to 5,882 s each on 4 vCPUs (AMD EPYC).", "r²SCAN+rVV10 relaxation in VASP, 6 runs (97 to 102 atoms): 255 to 759 s each on 16 vCPUs (AMD EPYC).", "r²SCAN response to a field in VASP, 4 runs (97 to 102 atoms): 731 to 1,275 s each on 16 vCPUs (AMD EPYC, Intel Xeon).", "r²SCAN+rVV10 force constants in VASP, 4 runs (97 to 102 atoms): 317 to 476 s each on 16 vCPUs (AMD EPYC, Intel Xeon).", "r²SCAN+rVV10 elastic constants in VASP, 6 runs (97 to 102 atoms): 609 to 810 s each on 16 vCPUs (AMD EPYC, Intel Xeon).", "HSE06 levels in VASP, 4 runs (97 to 102 atoms): 97 to 142 s each on 16 vCPUs (AMD EPYC, Intel Xeon).", "r²SCAN optical spectrum in VASP, 4 runs (97 to 102 atoms): 337 to 486 s each on 16 vCPUs (AMD EPYC, Intel Xeon)."]}